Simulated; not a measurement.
{"formula": "La3ZnN", "space_group": "Pnma", "property": "relaxed structure and formation energy", "method": {"name": "r²SCAN+rVV10", "program": "dft"}, "notes": ["The hull is built from a list of measured and predicted phases of these elements, in the same method. Most of those were relaxed by a learned potential and then loosely by DFT, which in a few left the potential's cell as it was.", "The states at the Fermi level are averaged over about 0.1 eV.", "A label such as La1 counts that element's sites, in the structure's order.", "The formation energy is relative to double hcp La, hcp Zn and N₂ molecules.", "Our list of phases has no other structure of this formula, so none was compared."], "values": {"formation_energy_eV_per_atom": -0.817, "energy_above_hull_meV_per_atom": 0, "cohesive_energy_eV_per_atom": 4.65, "band_gap_eV": 0.0, "states_at_fermi_level_per_eV_per_atom": 0.39, "unenhanced_sommerfeld_coefficient_mJ_per_K2_per_mol_of_atoms": 0.92, "density_g_per_cm3": 6.46, "volume_Å3_per_atom": 25.49, "magnetic_order": "none", "dimensions_of_bonding": 3, "is_polar": false, "nearest_neighbours_Å": {"La–N": 2.56, "La–Zn": 3.01}, "neighbours": {"La1": "2 N at 2.59 Å (151° apart), 3 Zn (1 at 3.01, 1 at 3.49 and 1 at 3.89 Å) and 8 La at 3.62 to 3.66 Å", "La2": "2 N at 2.56 and 2.57 Å (159° apart), 3 Zn (1 at 3.15, 1 at 3.25 and 1 at 3.77 Å) and 8 La at 3.62 to 3.66 Å", "Zn": "9 La at 3.01 to 3.89 Å", "N": "6 La (2 at 2.56, 2 at 2.57 and 2 at 2.59 Å) [NLa₆ octahedron]"}, "lowest_mixture_of_other_formulas": [{"formula": "La4N3", "space_group": "R-3m", "share_of_atoms": 0.467, "formation_energy_eV_per_atom": -1.388, "structure_is_from": "OQMD"}, {"formula": "La2Zn", "space_group": "I4/mmm", "share_of_atoms": 0.4, "formation_energy_eV_per_atom": -0.233, "structure_is_by_analogy": true}, {"formula": "LaZn", "space_group": "Pm-3m", "share_of_atoms": 0.133, "formation_energy_eV_per_atom": -0.319, "structure_is_from": "the Materials Project"}], "energy_above_that_mixture_meV_per_atom": -34}, "structure": {"cell": {"a": 7.223, "b": 10.032, "c": 7.036}, "sites": [["La", "4c", 0.0098, 0.25, 0.0902], ["La", "8d", 0.2349, 0.0434, 0.7331], ["Zn", "4c", 0.4818, 0.25, 0.9828], ["N", "4a", 0, 0, 0]], "relaxed_in": "r²SCAN+rVV10", "before_relaxation": {"source": "a calculated one from the Open Quantum Materials Database", "space_group": "Pnma", "cell": {"a": 7.213, "b": 10.042, "c": 7.078}, "sites": [["La", "4c", 0.0073, 0.25, 0.0849], ["La", "8d", 0.2383, 0.0408, 0.7366], ["Zn", "4c", 0.485, 0.25, 0.9842], ["N", "4a", 0, 0, 0]]}}, "notes_on_the_results": {"notes": ["DFT reaches this structure both by itself and after a learned potential has taken the relaxation's first steps. No distortion of lower symmetry was looked for, except any that an order of spins or orbitals brings, so the crystal may be unstable against one.", "No lower state came from starting with parallel spins."], "on_the_method": {"known_error": "On compounds with a large volume per atom in our tests, it missed measured formation enthalpies by 0.06 eV per atom and volumes by 1.7% on average. Its competing phases and elements may have used any of our builds. Put on one zero, their energies agreed within 0.13 meV per atom in nine of ten, but about one magnetic run in fifty ended in another state."}}, "run_times": {"relaxation_and_ground_state": ["The learned potential PET-MAD, first guess at the structure, which DFT may not use (20 atoms): 12 s on 4 vCPUs (Intel Xeon).", "r²SCAN+rVV10 single point, 3 runs (20 atoms): from 51 s (72 k-points, light settings) to 78 s (24 k-points, spin-polarised) on 4 vCPUs, summing to 3.0 min.", "r²SCAN+rVV10 single point, 3 runs (20 atoms, spin-polarised): from 15 s (24 k-points) to 23 s (72 k-points, light settings) on 16 vCPUs (AMD EPYC), summing to 56 s.", "r²SCAN+rVV10 relaxation (20 atoms, 72 k-points, 7 steps): 5 s on one H100 GPU.", "r²SCAN+rVV10 relaxation (20 atoms, 36 k-points, 4 steps): 38 s on 4 vCPUs (Intel Xeon 6975P-C).", "r²SCAN+rVV10 single point with band energies (20 atoms, 96 k-points, bands at 114 k-points): 4 s on one H100 GPU.", "Together these used 30 vCPU-minutes and 9 s of an H100."]}}